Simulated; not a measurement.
{"formula": "Sr2ZnPtO6", "space_group": "R-3", "property": "optical response and colour of a metal", "method": {"name": "r²SCAN", "program": "dft", "known_error": "In our tests on 21 metals, its reflectance near 633 nm missed the measured one by 4 percentage points in the median, but by 19 to 28 in copper, TiN and AuAl₂, and in an earlier test by 38 in VN."}, "notes": ["The spectrum is that of independent particles, without local fields or spin–orbit coupling. The free electrons' damping isn't calculated, but taken as 0.1 eV. The transitions between bands are smeared by 0.1 eV, and their lifetimes, which would smooth peaks and dips, are left out.", "A reflectance is a flat surface's at normal incidence, and the colour is that of its mirror reflection in daylight. They and ε are means over polarisations. The film is free-standing and has that mean ε, and the sunlight is AM1.5G. The sphere is far smaller than the wavelength, and a value for a range is a mean over photon energy. The dip is the lowest clear local minimum from 390 to 750 nm, and its place is only rough.", "These are the figures of the magnetic order that is given, and can change much with that order. The plasma energy and colour can be far off if the moments are false.", "The lowest plasmon is taken as the first energy at which ε₁ rises through zero with an ε₂ under 2, or under 5 if that zero is sharp.", "The remaining notes are on the crystal's structure and ground state.", "Without a U, r²SCAN can turn an insulating oxide or halide with moments into a metal.", "The magnetic orders were compared without spin–orbit coupling, which is strong on Pt, and can change which is lowest.", "r²SCAN can give a metal moments that are too large, or that the real one lacks, and can choose the wrong order."], "caution": "The crystal's structure or ground state is in some doubt; see the notes after the results.", "structure": {"cell": {"a": 5.643, "c": 13.498}, "sites": [["Sr", "6c", 0, 0, 0.2498], ["Zn", "3a", 0, 0, 0], ["Pt", "3b", 0, 0, 0.5], ["O", "18f", 0.0101, 0.4522, 0.2488]], "relaxed_in": "r²SCAN", "starting_structure": "a calculated one from the Open Quantum Materials Database"}, "values": {"unscreened_plasma_energy_of_free_electrons_eV": 1.48, "least_unscreened_plasma_energy_over_polarisations_eV": 1.38, "polarisation_of_plasmon_and_onset": "along c", "lowest_plasmon_eV": null, "interband_onset_eV": null, "reflectance_percent": {"450 nm": 14, "550 nm": 9, "633 nm": 16, "650 nm": 17}, "permittivity_at_633_nm": {"ε1": 2.1, "ε2": 3.0}, "dip_in_reflectance": {"wavelength_nm": 550, "reflectance_percent": 9}, "interband_ε2": {"0.5 eV": 6.6, "0.75 eV": 6.1, "1 eV": 5.5, "1.25 eV": 4.2, "1.5 eV": 4.2, "2 eV": 2.7, "3 eV": 1.2, "5 eV": 3.9}, "colour_CIELAB": {"L*": 39, "a*": 12, "b*": -9, "C*": 15}, "sunlight_absorbed_by_an_opaque_piece_percent": 78, "daylight_through_a_10_nm_film_percent": 84, "width_of_hyperbolic_range_eV": 0.0, "absorption_of_a_small_sphere_in_water_um2_per_um3": {"400 to 700 nm": 8.0, "700 to 1350 nm": 12}, "mean_interband_ε2_from_800_to_2500_nm": 5.2}, "ground_state": {"method": "r²SCAN", "program": "dft", "energy_above_hull_meV_per_atom": 34, "magnetic_order": "ferromagnetic"}, "notes_on_the_results": {"notes": ["The free electrons' plasma energy is 1.48 eV (1.4 across c and 1.7 along c). The plasmon is given for light polarised along c, where the crystal conducts best. That polarisation's ε₁ first rises through zero at 0.97 eV, but with an ε₂ of 4.3 that is too damped to count as a plasmon. With such a loss a zero counts only if its width is under a fifth of its energy, and this one's width is more than that energy. That polarisation has no plasmon up to 24 eV.", "Up to 8 eV, the mean ε₂ of the transitions between bands has a local peak of 9.7 at 4.1 eV. For light polarised along c, the ε₂ of the transitions between bands is already over 1 at 0.3 eV, the lowest energy that is looked at, so no onset is given.", "At 633 nm, depending on the polarisation, it reflects 18% across c and 11% along c, a contrast of 7 points.", "Between 0.5 and 5 eV, a small sphere of it in water absorbs with its most prominent peak at 1.96 eV, where its cross-section for each volume is 15 μm² per μm³ and ε is 1.9 + 3.4i for the polarisation that absorbs most. By 5 eV that cross-section has risen further, to 57. The sphere's plasmon needs ε₁ near −3.5 and a small ε₂.", "From 0.68 eV to 0.97 eV, ε₁ is negative for one polarisation and positive for another. But to count as hyperbolic it has to be larger in size than ε₂ in both, and no such range is 0.05 eV wide. Within that stretch it comes nearest at 0.80 eV, where ε is 1.5 + 7.9i across c and −1.8 + 4.8i along c.", "The remaining notes are on the crystal's structure and ground state.", "By the formula's charges, its Pt has four 5d electrons, and in an octahedron spin–orbit coupling usually leaves such an ion with no moment (J = 0). So the real crystal may well have no moments on Pt, and no order of them. In our tests K₂OsBr₆ and Ba₂YIrO₆ kept their moments even with the coupling, though both are really non-magnetic (Warzanowski et al., doi:10.1103/PhysRevB.108.125120, 2023; and Hammerath et al., arXiv:1707.06027, 2017)."]}, "run_times": {"this_property": ["r²SCAN single point with independent-particle optics (10 atoms, 784 k-points, 55 empty bands, spin-polarised): 12 min on 16 vCPUs (AMD EPYC)."]}}